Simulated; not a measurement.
{"formula": "VCo3Ni4", "space_group": "I4/mmm", "property": "plasma frequency and Fermi velocity", "method": {"name": "r²SCAN", "program": "The DFT code and BoltzTraP2 26.3.1", "known_error": "In our tests on 28 metals, its plasma frequencies missed the measured ones by 13% in the median and were mostly too high, most of all in the magnets Fe and FeSn, at 1.7 and 2.6 times the measured."}, "notes": ["BoltzTraP2 interpolated the bands from 212 irreducible k-points. The sums over the Fermi surface are at 300 K, without spin–orbit coupling. The plasma frequency is Drude's, unscreened. All electrons are taken to have one mean free path λ, which isn't calculated. Correlations that make electrons heavier are left out.", "These are the figures of the magnetic order that is given, and can change much with that order.", "The remaining notes are on the crystal's structure and ground state.", "r²SCAN puts the magnetic metals Cr, Fe and Co too low in energy beside many of their compounds, so one that has been made can seem unstable, most of all where that element is among its competing phases.", "r²SCAN can give a metal moments that are too large, or that the real one lacks, and can choose the wrong order."], "structure": {"cell": {"a": 3.454, "c": 14.547}, "sites": [["V", "2a", 0, 0, 0], ["Co", "2b", 0, 0, 0.5], ["Co", "4e", 0, 0, 0.2515], ["Ni", "8g", 0, 0.5, 0.1243]], "relaxed_in": "r²SCAN", "starting_structure": "a calculated one from the Alexandria database"}, "values": {"plasma_frequency_eV": 3.95, "rms_fermi_velocity_1e5_m_per_s": 3.06, "resistivity_times_mean_free_path_1e-16_ohm_m2": 10.8, "lowest_plasma_frequency_eV": 2.96, "highest_plasma_frequency_eV": 4.36, "resistivity_times_mean_free_path_along_best_axis_1e-16_ohm_m2": 8.98, "resistivity_times_mean_free_path_along_worst_axis_1e-16_ohm_m2": 18.1, "spin_polarisation_of_current_percent": -3}, "ground_state": {"method": "r²SCAN", "program": "dft", "energy_above_hull_meV_per_atom": 61, "magnetic_order": "ferrimagnetic"}, "notes_on_the_results": {"notes": ["The plasma frequency is 4.36 eV in the ab plane and 2.96 along c, with a root mean square of 3.95.", "The resistivity times λ is 8.98 × 10⁻¹⁶ Ω m² in the ab plane and 18.1 along c, with a harmonic mean of 10.8.", "The mean plasma frequency is 2.75 eV for the majority spin and 2.83 eV for the minority spin, which add in squares. In these sums the two spins have 0.23 and 0.46 states per eV and atom, with root-mean-square velocities of 3.70 and 2.68 × 10⁵ m/s. With one relaxation time, the current's spin polarisation is 3%, in favour of the minority spin."]}, "run_times": {"this_property": ["r²SCAN single point with band energies, 3 runs (8 atoms, 1,125 k-points, spin-polarised): from 10 s (bands at 212 k-points) to 20 s (bands at 320 k-points) on 16 vCPUs, summing to 45 s.", "BoltzTraP2, band interpolation and Boltzmann transport, 2 runs (8 atoms, 14 bands): 8 s (87 irreducible k-points) and 10 s (212 irreducible k-points) on 4 vCPUs (AMD EPYC).", "Together these used 13 vCPU-minutes."]}}